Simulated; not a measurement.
{"material": "amorphous SiO₂/largely crystalline HfO₂ with an oxide layer of 75% Sn and 25% Sr", "family": "dipole layers between amorphous silica and largely crystalline hafnia", "design": {"dopant": "Sr", "codopant": "Sn", "share": 75}, "added_cations_1e14_per_cm2": {"Sn": 5.44, "Sr": 1.81}, "method": "Learned potentials made this structure. NEP89 quenched the two films, and PET-MAD relaxed them, and then, with every mass set to 25 u, melted the middle of the stack at 5000 K, held it at 3200 K for 4.5 ps, cooled it to 1400 K in 9 ps and then to 100 K, and relaxed it. r²SCAN at 500 eV (PAW, Γ point, dipole correction) then relaxed it for up to 12 steps, towards 0.12 eV/Å. Atoms tagged 0 stayed where the potentials put them, and those tagged 2 moved as one body. The undoped stacks' and crystalline oxides' values were calculated beforehand in the DFT code, with the same PAW files. A threshold shift is the vacuum step of a blank, which is the same stack with a layer of HfO₂, less this stack's.", "check_against_measurements": "This method missed its check: for six elements, differences between mean shifts were 0.32 V off, where 0.25 was allowed and predicting no change gives 0.44. That supports a large change's direction, and not its size. The other quantities are unchecked. No measured shift was compared for Sn. Measured with Sr alone, in other stacks: the most negative of five caps of unknown dose (Kirsch et al., Applied Physics Letters, 2008), whose shifts were 0.25 to 0.6 V in size (Sivasubramani et al., VLSI Symposium 2007).", "limits": "There is no silicon channel, gate metal or fixed charge, and the layer was put at the interface by hand. The potentials have no explicit long-range electrostatics. PET-MAD's energies favour large dipoles more than r²SCAN's do, so it probably exaggerates differences between layers. The slab's free faces can set its gap. The melt's height is fixed by an assumed volume for each oxide, which the added thickness mostly repeats.", "note": "This is one small glass. Its step scatters from glass to glass by 0.6 to 1.2 V, depending on the layer, so only the mean of many is a prediction. A state's shares are as the DFT code divides it among the atoms, and another division would give other shares.", "zero_of_the_shifts": "The blank only adds HfO₂ to HfO₂, which should shift nothing, yet its vacuum step lies 0.26 ± 0.05 V from that of the stack with no layer, for an unknown cause. So the zero of these shifts is unsure by about that much, and those from the blank were mostly more negative than the measured ones.", "threshold_shift_of_all_cells_V": {"mean": -0.288, "standard_error": 0.073, "cells": 123, "mean_from_the_stack_with_no_layer": -0.022}, "r2SCAN": {"vacuum_step_hafnia_less_silica_eV": -1.064, "slab_gap_eV": 3.006, "highest_filled_state_shares": {"O": 0.92, "Si": 0.04, "Hf": 0.0, "Sn": 0.0, "Sr": 0.03}, "lowest_empty_state_shares": {"O": 0.61, "Si": 0.05, "Hf": 0.04, "Sn": 0.3, "Sr": 0.01}, "threshold_shift_V": 0.33, "largest_force_left_eV_per_angstrom": 0.072, "dopants": {"Sn": {"effective_coordination_number": 5.06, "oxygen_bond_angstrom": 2.029, "share_of_its_oxygens_on_Si": 0.48, "share_of_its_oxygens_on_Hf": 0.52}, "Sr": {"effective_coordination_number": 6.38, "oxygen_bond_angstrom": 2.478, "share_of_its_oxygens_on_Si": 0.13, "share_of_its_oxygens_on_Hf": 0.8}}, "Si_O_Si_bridges": 41, "oxygens_on_one_Si": 14, "O_O_bonds": 0}, "structure_from_the_learned_potentials": {"cell_angstrom": [10.5, 10.5, 29.0], "elements": "O O Si O O O O O O O Si O O O Si Si O O Si Si O O Si Si O O Si O Si Si O Si Si Si Si Si O Si Si O Si O Si O O O O O Si O O O O O O Si O O O O O O O Si O O Si O O O O O O Hf Hf Hf O O O Hf O O O O O Hf O O O Hf Hf Hf O O O Hf O O O O O Hf O O O O O O O Hf O O O O Hf O Hf O O Hf Hf O O O Hf O O O O O Hf O Hf Hf Hf Hf O Hf O O O Hf O Hf O Sn O Sn O O Sr Sr O O O O O O Sn Sn Sn O O O O Sn", "tags": "1010001011010010111101101000001110001111111110101111000010000010000101112211222121112211111212222121121221212212111112122111222222211112111222211111111111111111111111", "positions_angstrom": [[8.745, 9.031, 9.944], [10.096, 2.97, 6.039], [1.239, 6.122, 11.365], [10.276, 7.886, 8.162], [8.275, 9.634, 7.518], [0.673, 5.413, 7.28], [0.345, 5.07, 12.15], [6.567, 9.819, 5.374], [2.889, 3.737, 10.548], [9.647, 9.452, 14.288], [7.968, 6.648, 6.388], [7.7, 0.792, 13.702], [10.433, 0.871, 7.583], [6.603, 4.826, 8.38], [7.01, 6.674, 12.058], [10.237, 1.318, 6.028], [5.822, 1.911, 12.34], [4.444, 0.384, 15.675], [9.221, 0.266, 13.43], [3.848, 4.613, 11.534], [8.426, 7.992, 5.532], [3.686, 1.308, 10.809], [6.948, 2.223, 13.458], [3.906, 7.888, 7.938], [2.873, 5.971, 11.669], [9.047, 0.356, 5.404], [1.273, 0.52, 8.414], [5.052, 3.951, 6.558], [8.095, 9.594, 5.906], [8.754, 8.41, 8.47], [5.251, 4.686, 10.713], [4.662, 8.61, 11.034], [3.201, 2.373, 9.74], [2.573, 0.771, 5.874], [4.541, 2.48, 7.009], [5.128, 10.182, 6.039], [3.304, 8.616, 11.903], [3.19, 0.286, 14.771], [9.59, 10.397, 10.274], [5.347, 10.025, 11.463], [6.726, 4.694, 9.991], [7.533, 5.9, 10.708], [4.612, 0.861, 12.035], [3.999, 4.067, 13.028], [1.781, 0.794, 15.651], [2.347, 10.496, 7.31], [0.627, 7.648, 15.192], [4.578, 6.407, 7.789], [9.094, 2.792, 9.775], [1.05, 6.346, 9.784], [6.608, 5.668, 13.258], [8.863, 1.181, 9.601], [7.896, 7.128, 7.957], [5.435, 1.147, 6.721], [3.135, 2.264, 6.213], [9.962, 4.317, 7.001], [9.558, 10.483, 11.878], [4.354, 2.448, 8.615], [2.32, 7.533, 7.699], [6.473, 6.124, 6.03], [8.878, 5.3, 6.278], [1.109, 0.936, 5.193], [4.235, 8.43, 9.458], [0.96, 6.769, 8.174], [9.624, 3.639, 8.448], [4.681, 8.892, 6.924], [5.628, 5.337, 7.181], [1.848, 1.897, 9.028], [3.78, 10.468, 5.115], [0.898, 7.454, 12.399], [10.189, 1.481, 13.905], [0.63, 10.198, 9.679], [5.796, 5.692, 21.875], [7.051, 2.19, 23.456], [8.709, 4.138, 18.347], [5.756, 2.224, 19.787], [8.519, 5.694, 22.061], [5.797, 2.191, 21.874], [5.759, 0.441, 23.831], [3.457, 7.446, 18.595], [5.757, 7.447, 23.83], [10.126, 8.915, 18.066], [4.622, 2.51, 18.212], [4.654, 4.044, 20.259], [0.504, 3.943, 23.822], [9.635, 7.443, 22.349], [2.15, 5.853, 18.15], [9.92, 7.421, 20.236], [4.641, 5.755, 18.28], [0.148, 2.246, 16.083], [8.62, 7.409, 18.689], [7.053, 9.189, 23.456], [9.785, 0.215, 20.148], [3.271, 2.193, 22.07], [5.799, 9.188, 21.873], [9.633, 3.942, 22.348], [0.505, 0.442, 23.823], [7.146, 7.468, 20.068], [8.521, 9.192, 22.062], [1.347, 2.87, 17.598], [10.012, 5.773, 18.18], [4.383, 7.445, 22.36], [7.128, 3.745, 19.552], [8.2, 7.441, 23.879], [2.945, 3.943, 23.882], [4.803, 8.905, 18.224], [5.757, 3.945, 23.831], [1.72, 0.555, 19.48], [8.198, 3.943, 23.875], [1.796, 9.191, 23.456], [7.598, 9.088, 18.168], [0.503, 7.442, 23.823], [4.74, 0.408, 20.245], [9.9, 4.044, 20.129], [6.02, 5.668, 19.742], [7.042, 0.73, 19.241], [0.707, 2.297, 19.622], [0.547, 5.687, 21.866], [6.108, 5.408, 15.866], [1.797, 5.69, 23.455], [7.052, 5.693, 23.456], [1.956, 3.902, 19.839], [1.968, 7.554, 20.009], [9.507, 2.168, 18.367], [9.634, 0.443, 22.35], [3.269, 9.195, 22.07], [2.944, 0.443, 23.885], [3.269, 5.694, 22.069], [0.544, 2.19, 21.868], [8.2, 0.441, 23.878], [4.385, 0.443, 22.362], [9.833, 0.397, 16.553], [0.802, 9.393, 16.17], [0.852, 9.243, 19.708], [6.041, 9.265, 19.687], [4.385, 3.945, 22.359], [2.097, 8.884, 17.663], [3.384, 4.087, 18.231], [4.639, 7.396, 20.267], [0.546, 9.188, 21.868], [8.517, 2.192, 22.062], [1.798, 2.192, 23.454], [2.943, 7.443, 23.884], [0.852, 5.715, 19.755], [3.357, 4.108, 16.222], [7.646, 4.708, 14.845], [8.214, 3.344, 13.216], [2.677, 7.694, 13.475], [2.476, 9.271, 14.666], [8.872, 3.636, 16.321], [3.576, 0.444, 17.814], [1.1, 5.469, 16.002], [3.529, 0.754, 13.251], [8.192, 7.698, 12.5], [6.253, 3.084, 14.653], [0.657, 3.579, 14.63], [7.626, 3.362, 10.196], [7.489, 5.801, 18.216], [8.786, 0.227, 18.344], [9.716, 7.504, 13.708], [4.586, 4.726, 14.814], [10.162, 2.811, 10.991], [5.675, 7.47, 11.554], [3.263, 6.338, 14.707], [9.267, 5.842, 14.679], [10.252, 3.311, 12.882]]}, "structure_after_r2SCAN": {"cell_angstrom": [10.5, 10.5, 29.0], "elements": "O O Si O O O O O O O Si O O O Si Si O O Si Si O O Si Si O O Si O Si Si O Si Si Si Si Si O Si Si O Si O Si O O O O O Si O O O O O O Si O O O O O O O Si O O Si O O O O O O Hf Hf Hf O O O Hf O O O O O Hf O O O Hf Hf Hf O O O Hf O O O O O Hf O O O O O O O Hf O O O O Hf O Hf O O Hf Hf O O O Hf O O O O O Hf O Hf Hf Hf Hf O Hf O O O Hf O Hf O Sn O Sn O O Sr Sr O O O O O O Sn Sn Sn O O O O Sn", "tags": "1010001011010010111101101000001110001111111110101111000010000010000101112211222121112211111212222121121221212212111112122111222222211112111222211111111111111111111111", "positions_angstrom": [[8.734, 9.027, 9.944], [10.096, 2.97, 6.039], [1.301, 6.129, 11.299], [10.276, 7.886, 8.162], [8.275, 9.634, 7.518], [0.673, 5.413, 7.28], [0.358, 5.131, 12.111], [6.567, 9.819, 5.374], [2.913, 3.664, 10.599], [9.837, 9.428, 14.249], [7.968, 6.648, 6.388], [7.926, 0.836, 13.762], [10.433, 0.871, 7.583], [6.603, 4.826, 8.38], [7.064, 6.684, 12.023], [10.237, 1.318, 6.028], [6.089, 1.893, 12.264], [4.835, 0.456, 15.424], [9.414, 0.274, 13.424], [3.901, 4.603, 11.49], [8.426, 7.992, 5.532], [3.895, 1.256, 10.708], [7.165, 2.242, 13.425], [3.906, 7.888, 7.938], [2.921, 5.957, 11.601], [9.047, 0.356, 5.404], [1.273, 0.52, 8.414], [5.052, 3.951, 6.558], [8.095, 9.594, 5.906], [8.754, 8.41, 8.47], [5.278, 4.695, 10.643], [4.738, 8.62, 11.007], [3.24, 2.33, 9.752], [2.573, 0.771, 5.874], [4.541, 2.48, 7.009], [5.128, 10.182, 6.039], [3.358, 8.685, 11.823], [3.52, 0.387, 14.615], [9.602, 10.381, 10.264], [5.513, 9.994, 11.432], [6.767, 4.704, 9.976], [7.568, 5.938, 10.657], [4.846, 0.887, 11.939], [4.145, 4.081, 12.968], [2.148, 0.886, 15.533], [2.347, 10.496, 7.31], [1.069, 7.692, 14.828], [4.578, 6.407, 7.789], [9.124, 2.786, 9.764], [1.079, 6.285, 9.73], [6.716, 5.598, 13.18], [8.863, 1.176, 9.623], [7.896, 7.128, 7.957], [5.435, 1.147, 6.721], [3.135, 2.264, 6.213], [9.962, 4.317, 7.001], [9.63, 10.442, 11.866], [4.354, 2.448, 8.615], [2.32, 7.533, 7.699], [6.473, 6.124, 6.03], [8.878, 5.3, 6.278], [1.109, 0.936, 5.193], [4.307, 8.429, 9.436], [0.96, 6.769, 8.174], [9.624, 3.639, 8.448], [4.681, 8.892, 6.924], [5.628, 5.337, 7.181], [1.868, 1.856, 9.08], [3.78, 10.468, 5.115], [0.972, 7.518, 12.2], [10.463, 1.461, 13.792], [0.627, 10.169, 9.654], [6.287, 5.811, 21.579], [7.542, 2.309, 23.16], [9.167, 4.236, 18.124], [6.203, 2.34, 19.498], [9.01, 5.813, 21.766], [6.288, 2.31, 21.578], [6.25, 0.56, 23.535], [3.92, 7.561, 18.31], [6.248, 7.566, 23.535], [10.564, 8.972, 17.767], [5.055, 2.612, 17.93], [5.127, 4.16, 19.965], [0.995, 4.062, 23.527], [10.126, 7.562, 22.054], [2.601, 5.979, 17.871], [10.401, 7.541, 19.937], [5.093, 5.878, 18.02], [0.538, 2.305, 15.929], [9.072, 7.505, 18.412], [7.544, 9.308, 23.16], [10.237, 0.29, 19.852], [3.762, 2.312, 21.775], [6.29, 9.306, 21.577], [10.124, 4.061, 22.052], [0.996, 0.561, 23.528], [7.624, 7.568, 19.792], [9.012, 9.31, 21.767], [1.788, 3.013, 17.363], [10.471, 5.86, 17.904], [4.874, 7.564, 22.065], [7.589, 3.848, 19.291], [8.691, 7.56, 23.584], [3.436, 4.062, 23.587], [5.255, 9.018, 17.924], [6.248, 4.064, 23.536], [2.171, 0.662, 19.227], [8.689, 4.061, 23.579], [2.287, 9.31, 23.16], [8.045, 9.194, 17.918], [0.994, 7.561, 23.528], [5.206, 0.519, 19.946], [10.376, 4.144, 19.857], [6.486, 5.782, 19.454], [7.492, 0.859, 18.951], [1.2, 2.42, 19.361], [1.038, 5.806, 21.571], [6.443, 5.504, 15.764], [2.288, 5.809, 23.159], [7.543, 5.812, 23.16], [2.434, 4.03, 19.584], [2.451, 7.664, 19.743], [10.004, 2.258, 18.086], [10.125, 0.562, 22.054], [3.76, 9.314, 21.775], [3.435, 0.562, 23.59], [3.76, 5.813, 21.773], [1.034, 2.309, 21.573], [8.691, 0.56, 23.582], [4.876, 0.562, 22.066], [10.205, 0.465, 16.319], [1.169, 9.466, 15.95], [1.314, 9.329, 19.418], [6.486, 9.358, 19.395], [4.876, 4.064, 22.063], [2.512, 8.994, 17.415], [3.848, 4.208, 17.969], [5.127, 7.539, 19.967], [1.037, 9.307, 21.573], [9.008, 2.311, 21.766], [2.289, 2.311, 23.159], [3.434, 7.562, 23.588], [1.327, 5.835, 19.471], [3.743, 4.23, 15.986], [7.942, 4.72, 14.785], [8.452, 3.355, 13.164], [2.738, 7.76, 13.393], [2.805, 9.39, 14.521], [9.211, 3.668, 16.123], [4.018, 0.546, 17.579], [1.532, 5.507, 15.769], [3.722, 0.912, 13.111], [8.247, 7.686, 12.497], [6.481, 3.134, 14.588], [0.975, 3.603, 14.436], [7.682, 3.388, 10.217], [7.952, 5.894, 17.946], [9.212, 0.336, 18.096], [9.884, 7.531, 13.549], [4.967, 4.893, 14.588], [10.281, 2.798, 10.897], [5.693, 7.448, 11.583], [3.646, 6.486, 14.511], [9.481, 5.982, 14.667], [10.465, 3.283, 12.768]]}, "run_times": ["melt and quench of 2 cells with the learned potential PET-MAD, 64 runs (166 atoms): 2,169 to 5,450 s each on 4 vCPUs (AMD EPYC, Intel Xeon).", "r²SCAN relaxation, 127 runs (166 atoms): 110 to 1,096 s each on 16 vCPUs (AMD EPYC, Intel Xeon).", "HSE06 single point, 4 runs (166 atoms): 696 to 1,161 s each on 16 vCPUs (Intel Xeon)."]}